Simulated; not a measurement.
{"material": "amorphous Fe₄₄Co₃₇Nb₁₂Si₇", "nominal_atomic_percent": {"Co": 37.0, "Fe": 44.0, "Nb": 12.0, "Si": 7.0}, "how_its_cells_were_made": "The learned potential PET-OMat-S 1.0 cooled 4 melts of about 100 atoms (starting temperature 1800 to 2100 K) at 58 to 70 K/ps, with its pressure corrected to DFT's, to 45% of their starting temperature, and then to 300 K in a few ps. VASP, in r²SCAN at one k-point, with collinear spin from a ferromagnetic start, then relaxed each glass's atoms and volume at 0 K. So fast a quench leaves more disorder than a real glass has, and the composition may really crystallise or unmix.", "cell": "Number 4 of 4. One cell's values scatter about the glass's.", "atoms_in_the_cell": {"Co": 38, "Fe": 45, "Nb": 12, "Si": 7}, "structure": {"method": "A learned potential's quench, relaxed in r²SCAN by VASP.", "cubic_cell_side_angstrom": 10.787, "positions_angstrom": {"Co": [[4.08, 1.36, 3.88], [5.23, 10.39, 0.44], [8.6, 9.2, 3.54], [0.25, 5.87, 9.06], [6.8, 8.69, 1.43], [2.47, 2.89, 4.82], [1.32, 5.06, 6.74], [8.84, 0.86, 3.48], [3.93, 9.71, 4.58], [10.77, 4.38, 1.7], [3.4, 1.03, 10.36], [1.27, 0.52, 0.55], [5.42, 8.33, 10.26], [10.02, 6.26, 6.56], [1.39, 2.86, 0.37], [7.78, 7.18, 10.23], [7.5, 9.55, 9.92], [1.63, 7.58, 9.88], [0.33, 8.33, 3.02], [1.49, 10.09, 9.13], [8.4, 1.22, 9.57], [9.62, 10.22, 8.27], [7.94, 2.37, 5.1], [1.87, 5.3, 0.29], [0.97, 6.8, 5.08], [7.01, 4.27, 6.35], [6.31, 8.95, 3.84], [9.94, 8.12, 9.64], [0.64, 9.03, 0.61], [5.43, 6.14, 9.22], [0.03, 10.51, 4.3], [8.87, 0.01, 5.83], [6.9, 1.92, 7.06], [2.76, 7.67, 3.68], [8.74, 8.26, 7.51], [8.03, 3.34, 8.63], [3.71, 8.03, 8.47], [6.52, 2.16, 3.23]], "Fe": [[3.7, 6.75, 10.67], [2.19, 7.62, 1.45], [1.59, 9.09, 5.14], [2.18, 3.93, 2.39], [9.79, 10.38, 10.52], [7.51, 6.72, 5.48], [7.68, 4.72, 4.02], [3.37, 3.58, 7.07], [6.55, 0.36, 4.9], [9.97, 1.84, 0.9], [1.28, 6.03, 2.8], [5.27, 3.08, 5.34], [7.07, 10.5, 7.71], [6.46, 8.05, 8.14], [10.4, 1.95, 4.96], [9.32, 4.19, 5.74], [3.09, 9.38, 10.75], [6.34, 4.33, 1.94], [5.34, 1.85, 1.25], [9.29, 1.82, 7.19], [8.38, 5.56, 1.24], [2.85, 5.82, 8.47], [9.93, 8.43, 5.39], [1.01, 2.64, 6.72], [0.8, 1.85, 2.85], [1.65, 3.83, 9.02], [5.15, 9.06, 6.48], [4.88, 7.39, 4.51], [4.52, 8.35, 2.0], [0.48, 0.03, 6.78], [5.92, 6.41, 0.8], [4.35, 3.49, 2.98], [4.71, 10.17, 8.8], [2.64, 1.41, 8.21], [9.65, 4.03, 10.4], [3.97, 5.88, 2.25], [7.49, 2.74, 0.5], [0.5, 4.26, 4.33], [6.9, 6.84, 2.95], [3.08, 7.53, 6.19], [5.48, 3.82, 8.24], [10.64, 6.57, 0.67], [5.55, 5.17, 4.26], [2.14, 0.66, 5.2], [9.1, 8.36, 1.3]], "Nb": [[0.81, 8.03, 7.57], [4.19, 3.94, 0.03], [8.1, 5.79, 8.08], [2.33, 10.16, 2.63], [7.68, 0.33, 1.34], [9.56, 6.34, 3.55], [8.94, 3.22, 2.7], [0.16, 1.64, 9.18], [5.16, 5.96, 6.79], [3.08, 5.26, 4.76], [5.9, 1.63, 9.5], [4.53, 1.02, 6.55]], "Si": [[10.19, 4.07, 7.95], [5.29, 10.63, 2.74], [10.31, 10.47, 2.09], [2.79, 9.87, 7.1], [3.03, 1.82, 1.71], [7.45, 9.03, 5.8], [6.88, 4.66, 10.19]]}}, "density": {"method": "The volume that VASP's r²SCAN gave after the learned potential's quench.", "known_error": "Against 31 measured amorphous metals it was 3% high on average, and its root-mean-square error in a change was 9%.", "g_per_cm3": 8.02}}